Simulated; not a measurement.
{"formula": "ZrVO4", "space_group": "P2/c", "property": "core-level binding energy in X-ray photoemission", "of": {"line": "Zr 3d5/2"}, "method": {"name": "HSE06 without the valence electrons' spin–orbit coupling, with a core electron taken out of one atom in a supercell of 96 atoms, and the valence electrons relaxed (ΔSCF)", "program": "dft", "known_error": "In our tests without moments, this calculation in HSE06 put 15 measured lines of elements past Ti too low by 0.4 to 2.8 eV, so only differences between one element's crystals should be set against measurements."}, "notes": ["The spins were started in the crystal's antiferromagnetic order, but without its U.", "Counted from the valence band's top, an energy tells as much of that top as of the atom's charge, and a spectrum that is counted from the Fermi level would lie higher.", "The energies are the calculation's own, with no measured line to set their scale. In the supercell, the DFT code's search for a lower state of the electrons was off. Satellites, vibrations and surfaces are left out.", "The remaining notes are on the crystal's structure and ground state.", "r²SCAN+U can choose the wrong magnetic order, or give one to a crystal that really has none.", "A U can give moments to a compound with one d electron that really has none, as it does the metal SrVO₃, and VO₂, whose ions really pair."], "structure": {"cell": {"a": 4.865, "b": 5.153, "c": 5.022, "beta": 97}, "sites": [["Zr", "2e", 0, 0.2387, 0.25], ["V", "2f", 0.5, 0.6963, 0.25], ["O", "4g", 0.2377, 0.0811, 0.5958], ["O", "4g", 0.2548, 0.4345, 0.9836]], "relaxed_in": "r²SCAN+U (U = 1 eV on V)", "starting_structure": "a calculated one from the Alexandria database"}, "values": {"binding_energy_from_the_valence_band_top_eV": 179.19, "counted_from": "the valence band's top"}, "ground_state": {"method": "r²SCAN+U", "program": "dft", "energy_above_hull_meV_per_atom": 5, "magnetic_order": "antiferromagnetic"}, "notes_on_the_results": {"notes": ["The same calculation in plain r²SCAN gives 181.76 eV. Part of that difference is the core's own, and alike in all of the element's crystals.", "The hole leaves the supercell charged. The DFT code adds 0.31 eV for its periodic images, with the electrons' permittivity of 6.3 to 7.3 that it gives in PBEsol+U."]}, "run_times": {"this_property": ["HSE06 single point (24 atoms, 32 k-points, spin-polarised): 4.6 min on 16 vCPUs (AMD EPYC).", "PBEsol+U DFPT permittivity and Born charges with their ground state (24 atoms, 80 k-points, further k-points of its own for the field's response, spin-polarised): 80 s on 16 vCPUs (AMD EPYC).", "pydefect, image-charge correction: 2 s on 4 vCPUs (AMD EPYC).", "HSE06 ΔSCF core-level binding energy from a ground state and a core-hole run (96 atoms, 8 k-points, spin-polarised): 2.5 h on 32 vCPUs (Intel Xeon).", "r²SCAN+U single point (24 atoms, 32 k-points, spin-polarised): 18 s on 4 vCPUs (AMD EPYC).", "r²SCAN single point (24 atoms, 32 k-points, spin-polarised): 32 s on 4 vCPUs (AMD EPYC).", "r²SCAN ΔSCF core-level binding energy from a ground state and a core-hole run (96 atoms, 8 k-points, spin-polarised): 4.1 min on 16 vCPUs (AMD EPYC).", "Together these used 82 vCPU-hours."]}}